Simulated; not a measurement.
{"formula": "CaZn5", "space_group": "P6/mmm", "property": "surface energy and work function", "of": {"face": "(1 0 -1 0)", "termination": "half a plane of CaZn, with Zn at 1.54 Å beneath it as cut"}, "method": {"name": "r²SCAN on a slab", "program": "dft", "known_error": "In our r²SCAN tests, work functions were 0.2 eV too low on average and up to 0.7 (37 faces of 16 crystals), and five elements' mean surface energies within 21% of measurement; compounds' are untested."}, "notes": ["The surface stress is rough: in our test on one face of a metal, it went from 0.8 to 1.9 N/m with the mesh and the thickness.", "The cut leaves half of one plane on each side, and a face that ends in a whole plane can have very different values.", "The cut breaks 40.6 Ca–Zn (3.07 to 3.38 Å) and 22.6 Zn–Zn (2.59 to 3.07 Å) bonds per nm², for the two new faces together.", "The slab is bare and stoichiometric. A learned potential (PET-OMat) chose its cut and starting positions, from which r²SCAN relaxed it. A reconstruction may have been missed, and no other thickness was tried."], "structure": {"cell": {"a": 5.317, "c": 4.169}, "sites": [["Ca", "1a", 0, 0, 0], ["Zn", "2c", "1/3", "2/3", 0], ["Zn", "3g", 0.5, 0, 0.5]], "relaxed_in": "r²SCAN", "starting_structure": "a calculated one from the Materials Project", "slab": {"atoms": 36, "thickness_A": 13.8, "surface_cell": {"a": 6.76, "b": 6.76, "gamma": 76.2}}}, "values": {"surface_energy_J_per_m2": 1.17, "work_function_eV": 3.01, "tensile_surface_stress_averaged_over_directions_N_per_m": 0.8, "outer_atoms_move_out_from_slab_middle_A": {"Zn": -0.14, "Ca": -0.18}}, "ground_state": {"method": "r²SCAN", "program": "dft", "energy_above_hull_meV_per_atom": 0, "magnetic_order": "none"}, "notes_on_the_results": {"notes": ["Another cut of this face gives 1.04 J/m², as the mean of its two sides.", "Another cut of this face gives 1.12 J/m², as the mean of its two sides."]}, "run_times": {"this_property": ["The learned potential PET-OMat, first guess at the structure, which DFT may not use (6 atoms): 11 s on 4 vCPUs (AMD EPYC).", "The learned potential PET-OMat, screening and relaxations of candidate slabs, 4 runs (at most 112 atoms): from 30 s (1 face) to 2.6 min (12 faces) on 16 vCPUs, summing to 5.0 min.", "r²SCAN relaxation in a fixed cell, 7 runs (cell with vacuum): from 18 s (24 atoms, 49 k-points, 4 steps) to 2.5 min (60 atoms, 24 k-points, 4 steps) on 16 vCPUs (AMD EPYC), summing to 7.1 min.", "r²SCAN single point, 9 runs: from 15 s (24 atoms, 121 k-points, cell with vacuum) to 3.3 min (60 atoms, 48 k-points, cell with vacuum) on 16 vCPUs (AMD EPYC), summing to 10 min.", "r²SCAN single point, 3 runs (6 atoms): from 16 s (1,936 k-points) to 53 s (2,541 k-points) on 4 vCPUs (AMD EPYC), summing to 1.8 min.", "Together these used 6.1 vCPU-hours.", "These runs were for 7 cuts of its faces together."]}}